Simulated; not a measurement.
{"formula": "ZnInGaTe2S2", "space_group": "P1", "property": "effective masses", "method": {"name": "r²SCAN+rVV10 without spin–orbit coupling or phonons, as the bare bands' conductivity masses, averaged over each edge's carriers at 300 K", "program": "The DFT code and BoltzTraP2 26.3.1", "known_error": "In our tests against HSE06 with spin–orbit coupling, r²SCAN's mean masses were 8% off for the electrons of 12 semiconductors and 13% off for the holes of nine, which were mostly too light."}, "notes": ["A carrier's mass is the harmonic mean over directions.", "The distance to the next band is the least at one k-point, among the states within 0.1 eV of the edge.", "Spin–orbit coupling on its heavy atoms can change the masses markedly.", "Coordinates of k are in the reciprocal axes of the conventional cell.", "The remaining notes are on the crystal's structure and ground state.", "The gap in r²SCAN+rVV10 is typically 20 to 30% too narrow, by our tests."], "values": {"electron_mass_mₑ": 0.2, "electron_masses_by_direction_mₑ": {"at 11° from [01−1]": 0.15, "at 22° from a": 0.19, "at 23° from the normal to the ab plane": 0.29}, "electron_density_of_states_mass_mₑ": 0.2, "effective_density_of_conduction_states_at_300_K_per_cm3": 2.2e+18, "conduction_bottom_at": "Γ", "distance_to_the_next_conduction_band_eV": 1.03, "hole_mass_mₑ": 0.8, "hole_masses_by_direction_mₑ": {"at 16° from [01−1]": 0.33, "at 9° from a": 2.1, "at 18° from the normal to the ac plane": 4.1}, "hole_density_of_states_mass_mₑ": 2.3, "effective_density_of_valence_states_at_300_K_per_cm3": 8.7e+19, "valence_top_at": "near k = (0.04, 0.28, 0.09)", "distance_to_the_next_valence_band_eV": 0.17}, "structure": {"cell": {"a": 5.712, "b": 5.912, "c": 6.874, "alpha": 113.44, "beta": 114.57, "gamma": 89.9}, "sites": [["Zn", "1a", 0, 0, 0], ["In", "1a", 0.5074, 0.4567, 0.0169], ["Ga", "1a", 0.7213, 0.2232, 0.5088], ["Te", "1a", 0.1101, 0.6049, 0.7201], ["Te", "1a", 0.9221, 0.8673, 0.2942], ["S", "1a", 0.3679, 0.3305, 0.2645], ["S", "1a", 0.6317, 0.0983, 0.7524]], "relaxed_in": "r²SCAN+rVV10", "starting_structure": "a calculated one from the Open Quantum Materials Database"}, "ground_state": {"method": "r²SCAN+rVV10", "program": "dft", "energy_above_hull_meV_per_atom": 61, "magnetic_order": "none"}, "run_times": {"this_property": ["r²SCAN+rVV10 single point with band energies, 5 runs (7 atoms, 4×4×4 k-mesh): from 12 s (bands at 320 k-points) to 19 s (bands at 289 k-points) on 16 vCPUs (AMD EPYC), summing to 76 s.", "r²SCAN+rVV10 single point with band energies (7 atoms, 4×4×4 k-mesh, bands at 1 k-point): 13 s on 4 vCPUs (AMD EPYC).", "BoltzTraP2, band interpolation and Boltzmann transport (7 atoms, 4 bands, 686 irreducible k-points): 11 s on 4 vCPUs (Intel Xeon).", "Together these used 22 vCPU-minutes."]}}